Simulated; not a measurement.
{"formula": "La4RuRh2", "space_group": "C2/m", "property": "Mössbauer parameters", "of": {"nucleus": "99Ru"}, "method": {"name": "r²SCAN", "program": "dft", "known_error": "In our tests its isomer shifts missed 11 measured ones by 0.06 mm/s on average, of a range of 1.9."}, "notes": ["The parameters are for atoms at rest. Velocities are for the γ ray of 89.4 keV. The coupling is eQVzz, for the excited level's tabulated quadrupole moment Q of +231 mb (Stone, IAEA, INDC(NDS)-0833, 2021).", "The isomer shift is against Ru metal, from the density at the nucleus by a straight line that is fitted to the measured shifts of 11 sites. Four of those are complex ions, which we calculated in salts of our own choice. We haven't compared this nucleus's calculated couplings with measured ones.", "Where the asymmetry is near 1, the signs and Vzz's axis say little."], "structure": {"cell": {"a": 11.754, "b": 4.321, "c": 8.951, "beta": 127.8}, "sites": [["La", "4i", 0.0803, 0, 0.3781], ["La", "4i", 0.3122, 0, 0.9098], ["Ru", "2a", 0, 0, 0], ["Rh", "4i", 0.3389, 0, 0.3544]], "relaxed_in": "r²SCAN", "starting_structure": "a calculated one from the Alexandria database"}, "values": {"sites": {"Ru": {"isomer_shift_mm_per_s": 0.0, "quadrupole_coupling_mm_per_s": -0.52, "Vzz_1e21_V_per_m2": -6.67, "asymmetry": 0.9, "Vzz_axis": "at 56° to its shortest bond (to La)"}}}, "ground_state": {"method": "r²SCAN", "program": "dft", "energy_above_hull_meV_per_atom": 38, "magnetic_order": "none"}, "notes_on_the_results": {"notes": ["By Löwdin's projections, Ru's d orbitals hold 7.52 electrons, and dxy + dx²−y² − (dxz + dyz)/2 − dz² is +0.09, with z along the axis of Vzz. These counts move charge from anions to cations, so they compare only between sites with like neighbours, and to about 0.03 electron. A positive imbalance makes Vzz more positive, but uneven p orbitals, which aren't counted, often outweigh it."]}, "run_times": {"this_property": ["r²SCAN single point with electric field gradients, 2 runs (7 atoms): 19 s (1,080 k-points) and 30 s (2,430 k-points) on 16 vCPUs (AMD EPYC).", "r²SCAN single point (7 atoms, 540 k-points): 17 s on 16 vCPUs (AMD EPYC).", "Together these used 18 vCPU-minutes."]}}